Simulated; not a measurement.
{"formula": "Hf4C2BiP", "space_group": "P-6m2", "property": "Bader charges", "method": {"name": "r²SCAN, with Bader's analysis of the density", "program": "our DFT code", "known_error": "In our tests on over 100 crystals, our DFT code's and VASP's mean charges of an element differed by 0.01 e in the median, and by about 0.3 e at most, in perchlorates, where our DFT code's match a calculation with all the electrons."}, "notes": ["Sites are numbered by element in the order of the structure's list, and are given only where an element's atoms differ by 0.05 e or more.", "A Bader charge is not an oxidation state: in a salt it's usually smaller, and in an alloy it also counts how the atoms share the space.", "Our own script averages the atoms' charges, and gives any maximum of the density on a bond between two like atoms of a non-metal or metalloid to those atoms.", "Electrons between the atoms, as in an electride, count as an atom's unless the density has a maximum there.", "The values leave out spin–orbit coupling."], "values": {"mean_charges_e": {"Hf": 1.76, "C": -2.26, "Bi": -0.92, "P": -1.62}, "charges_of_unlike_sites_e": {"Hf1": 1.88, "Hf2": 1.65}, "mean_basin_volumes_Å3": {"Hf": 13.1, "C": 14.9, "Bi": 29.6, "P": 21.3}}, "structure": {"cell": {"a": 3.414, "c": 13.181}, "sites": [["Hf", "2g", 0, 0, 0.3672], ["Hf", "2h", "1/3", "2/3", 0.1832], ["C", "2i", "2/3", "1/3", 0.2713], ["Bi", "1a", 0, 0, 0], ["P", "1d", "1/3", "2/3", 0.5]], "relaxed_in": "r²SCAN", "starting_structure": "a calculated one from the Open Quantum Materials Database"}, "ground_state": {"method": "r²SCAN", "program": "our DFT code", "energy_above_hull_meV_per_atom": 55, "magnetic_order": "none"}, "run_times": {"this_property": ["Our DFT code, r²SCAN single point with Bader charges (8 atoms, 900 k-points): 42 s on 4 vCPUs (AMD EPYC)."]}}